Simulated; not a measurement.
{"series": "AlN with 8 B on cation sites, in a cell of 48 formula units, stress-free", "what_changes": "the dopants' arrangement", "about": "These values are gathered from the members' own records, and the series may have further members that aren't given here. A pair of members is compared in the methods that have both. The methods disagree on it if two put it in opposite orders, each by more than any stated margin, and it's otherwise too close to tell if one is within that margin. Signs are counted likewise. A percentage is null where the mean size is within the margin. Agreement between methods doesn't show that they're right.", "quantities": [{"quantity": "the rock salt phase's energy over the wurtzite phase's, in meV per formula unit", "methods_and_checks": ["DFT, from structures that the learned potential PET-MAD proposed. Each semilocal functional has its own relaxations, and any other method is a single point on those of r²SCAN+rVV10. Rock salt's cations are always quasi-random. The nearest checks against measurements follow, for r²SCAN+rVV10. The dopant's share past which rock salt is lower than wurtzite, against where it first appears in films: 33% off on 4 values (mark 25%). This missed our marks. It's 49% against 35 to 40% in AlScN, 37% against 58% in ZnMgO, and 19% against 30% in AlCrN."], "members": [{"member": "in quasi-random arrangement 1", "r²SCAN+rVV10": 401.3, "r²SCAN": 426.6, "PBEsol": 338.5, "LDA": 337.8, "HSE06": 399.0}, {"member": "in quasi-random arrangement 2", "r²SCAN+rVV10": 399.5, "r²SCAN": 425.6, "PBEsol": 333.0, "LDA": 332.5, "HSE06": 394.8}, {"member": "in quasi-random arrangement 3", "r²SCAN+rVV10": 390.0, "r²SCAN": 414.8, "PBEsol": 327.3, "LDA": 327.0, "HSE06": 386.6}, {"member": "in quasi-random arrangement 4", "r²SCAN+rVV10": 413.4, "r²SCAN": 435.3, "PBEsol": 352.3, "LDA": 353.9, "HSE06": 409.4}, {"member": "filling adjacent basal planes in turn", "r²SCAN+rVV10": 406.4, "r²SCAN": 438.0, "PBEsol": 326.7, "LDA": 319.9, "HSE06": 402.0}, {"member": "confined to every second basal plane", "r²SCAN+rVV10": 391.3, "r²SCAN": 418.9, "PBEsol": 322.1, "LDA": 318.8, "HSE06": 387.6}, {"member": "filling whole columns along c", "r²SCAN+rVV10": 428.5, "r²SCAN": 453.6, "PBEsol": 366.5, "LDA": 366.2, "HSE06": 428.2}], "agreement": {"margin": 2.0, "all methods": {"on_each_member's_sign": {"agree": 7, "disagree": 0}, "on_each_pair's_order": {"agree": 14, "disagree": 5, "too_close_to_tell": 2}}, "r²SCAN against r²SCAN+rVV10": {"on_each_member's_sign": {"agree": 7, "disagree": 0}, "on_each_pair's_order": {"agree": 18, "disagree": 1, "too_close_to_tell": 2}, "mean_difference": 26.1, "mean_absolute_difference_as_percent_of_the_mean_size": 6.4, "mean_absolute_difference_in_changes_between_members_as_percent_of_their_mean_size": 21.4}, "PBEsol against r²SCAN+rVV10": {"on_each_member's_sign": {"agree": 7, "disagree": 0}, "on_each_pair's_order": {"agree": 16, "disagree": 2, "too_close_to_tell": 3}, "mean_difference": -66.3, "mean_absolute_difference_as_percent_of_the_mean_size": 16.4, "mean_absolute_difference_in_changes_between_members_as_percent_of_their_mean_size": 44.4}, "LDA against r²SCAN+rVV10": {"on_each_member's_sign": {"agree": 7, "disagree": 0}, "on_each_pair's_order": {"agree": 15, "disagree": 3, "too_close_to_tell": 3}, "mean_difference": -67.8, "mean_absolute_difference_as_percent_of_the_mean_size": 16.8, "mean_absolute_difference_in_changes_between_members_as_percent_of_their_mean_size": 63.3}, "HSE06 against r²SCAN+rVV10": {"on_each_member's_sign": {"agree": 7, "disagree": 0}, "on_each_pair's_order": {"agree": 19, "disagree": 0, "too_close_to_tell": 2}, "mean_difference": -3.26, "mean_absolute_difference_as_percent_of_the_mean_size": 0.8, "mean_absolute_difference_in_changes_between_members_as_percent_of_their_mean_size": 10.8}}}, {"quantity": "the wurtzite phase's gap, in eV", "methods_and_checks": ["DFT, from structures that the learned potential PET-MAD proposed. Each semilocal functional has its own relaxations, and any other method is a single point on those of r²SCAN+rVV10. The gap counts a defect's level. The nearest checks against measurements follow. The HSE06 gap, against AlScN, AlBN, AlYN and ZnMgO films: 12% off on 13 values (mark 10%); the changes are 39% off; 7 of 8 go the right way. This missed our marks."], "members": [{"member": "in quasi-random arrangement 1", "r²SCAN+rVV10": 4.99, "r²SCAN": 5.0, "PBEsol": 4.23, "LDA": 4.48, "HSE06": 5.76}, {"member": "in quasi-random arrangement 2", "r²SCAN+rVV10": 5.02, "r²SCAN": 4.77, "PBEsol": 4.29, "LDA": 4.56, "HSE06": 5.78}, {"member": "in quasi-random arrangement 3", "r²SCAN+rVV10": 5.06, "r²SCAN": 5.07, "PBEsol": 4.3, "LDA": 4.58, "HSE06": 5.84}, {"member": "in quasi-random arrangement 4", "r²SCAN+rVV10": 5.07, "r²SCAN": 5.08, "PBEsol": 4.3, "LDA": 4.59, "HSE06": 5.85}, {"member": "filling adjacent basal planes in turn", "r²SCAN+rVV10": 3.88, "r²SCAN": 3.87, "PBEsol": 3.27, "LDA": 3.29, "HSE06": 4.64}, {"member": "confined to every second basal plane", "r²SCAN+rVV10": 4.17, "r²SCAN": 4.18, "PBEsol": 3.52, "LDA": 3.56, "HSE06": 4.94}, {"member": "filling whole columns along c", "r²SCAN+rVV10": 5.15, "r²SCAN": 5.16, "PBEsol": 4.39, "LDA": 4.68, "HSE06": 5.92}], "agreement": {"margin": 0.03, "all methods": {"on_each_member's_sign": {"agree": 7, "disagree": 0}, "on_each_pair's_order": {"agree": 17, "disagree": 1, "too_close_to_tell": 3}}, "r²SCAN against r²SCAN+rVV10": {"on_each_member's_sign": {"agree": 7, "disagree": 0}, "on_each_pair's_order": {"agree": 19, "disagree": 0, "too_close_to_tell": 2}, "mean_difference": -0.03, "mean_absolute_difference_as_percent_of_the_mean_size": 0.9, "mean_absolute_difference_in_changes_between_members_as_percent_of_their_mean_size": 14.4}, "PBEsol against r²SCAN+rVV10": {"on_each_member's_sign": {"agree": 7, "disagree": 0}, "on_each_pair's_order": {"agree": 17, "disagree": 0, "too_close_to_tell": 4}, "mean_difference": -0.72, "mean_absolute_difference_as_percent_of_the_mean_size": 15.1, "mean_absolute_difference_in_changes_between_members_as_percent_of_their_mean_size": 12.9}, "LDA against r²SCAN+rVV10": {"on_each_member's_sign": {"agree": 7, "disagree": 0}, "on_each_pair's_order": {"agree": 17, "disagree": 0, "too_close_to_tell": 4}, "mean_difference": -0.514, "mean_absolute_difference_as_percent_of_the_mean_size": 10.8, "mean_absolute_difference_in_changes_between_members_as_percent_of_their_mean_size": 12.7}, "HSE06 against r²SCAN+rVV10": {"on_each_member's_sign": {"agree": 7, "disagree": 0}, "on_each_pair's_order": {"agree": 19, "disagree": 0, "too_close_to_tell": 2}, "mean_difference": 0.77, "mean_absolute_difference_as_percent_of_the_mean_size": 16.2, "mean_absolute_difference_in_changes_between_members_as_percent_of_their_mean_size": 1.8}}}, {"quantity": "the barrier to uniform reversal by the layered hexagonal structure, in meV per formula unit", "methods_and_checks": ["DFT, from structures that the learned potential PET-MAD proposed. Each semilocal functional has its own relaxations, and any other method is a single point on those of r²SCAN+rVV10. A barrier is its top over the starting state, so it leaves out the larger climb from any lower structure on the way. Barriers have no measured values. The nearest checks against measurements follow, for r²SCAN+rVV10. The steepest slope of a uniform reversal's energy against its polarisation, in stress-free cells, against alloy films' coercive fields: 4.0 times as large on 9 values (mark 50%). This missed our marks. In clamped AlScN it's 6 times. Films switch by nuclei and moving walls. That slope's relative changes, against those of coercive fields: the changes are 39% off; 12 of 14 go the right way. This met our marks."], "members": [{"member": "in quasi-random arrangement 1", "r²SCAN+rVV10": 299.6, "r²SCAN": 300.5, "PBEsol": 283.1, "LDA": 291.5, "HSE06": 301.6}, {"member": "in quasi-random arrangement 2", "r²SCAN+rVV10": 303.3, "r²SCAN": 306.4, "PBEsol": 281.0, "LDA": 287.8, "HSE06": 303.2}, {"member": "in quasi-random arrangement 3", "r²SCAN+rVV10": 335.1, "r²SCAN": 338.4, "PBEsol": 312.0, "LDA": 319.3, "HSE06": 337.2}, {"member": "in quasi-random arrangement 4", "r²SCAN+rVV10": 293.8, "r²SCAN": 296.2, "PBEsol": 275.4, "LDA": 282.8, "HSE06": 295.5}, {"member": "filling adjacent basal planes in turn", "r²SCAN+rVV10": 372.8, "r²SCAN": 375.5, "PBEsol": 331.7, "LDA": 336.9, "HSE06": 366.2}, {"member": "confined to every second basal plane", "r²SCAN+rVV10": 316.3, "r²SCAN": 320.3, "PBEsol": 287.8, "LDA": 293.0, "HSE06": 315.6}, {"member": "filling whole columns along c", "r²SCAN+rVV10": 390.9, "r²SCAN": 397.3, "PBEsol": 357.8, "LDA": 362.8, "HSE06": 395.2}], "agreement": {"margin": 2.0, "all methods": {"on_each_member's_sign": {"agree": 7, "disagree": 0}, "on_each_pair's_order": {"agree": 19, "disagree": 1, "too_close_to_tell": 1}}, "r²SCAN against r²SCAN+rVV10": {"on_each_member's_sign": {"agree": 7, "disagree": 0}, "on_each_pair's_order": {"agree": 21, "disagree": 0}, "mean_difference": 3.26, "mean_absolute_difference_as_percent_of_the_mean_size": 1.0, "mean_absolute_difference_in_changes_between_members_as_percent_of_their_mean_size": 4.3}, "PBEsol against r²SCAN+rVV10": {"on_each_member's_sign": {"agree": 7, "disagree": 0}, "on_each_pair's_order": {"agree": 20, "disagree": 1}, "mean_difference": -26.1, "mean_absolute_difference_as_percent_of_the_mean_size": 7.9, "mean_absolute_difference_in_changes_between_members_as_percent_of_their_mean_size": 23.3}, "LDA against r²SCAN+rVV10": {"on_each_member's_sign": {"agree": 7, "disagree": 0}, "on_each_pair's_order": {"agree": 19, "disagree": 1, "too_close_to_tell": 1}, "mean_difference": -19.7, "mean_absolute_difference_as_percent_of_the_mean_size": 6.0, "mean_absolute_difference_in_changes_between_members_as_percent_of_their_mean_size": 26.7}, "HSE06 against r²SCAN+rVV10": {"on_each_member's_sign": {"agree": 7, "disagree": 0}, "on_each_pair's_order": {"agree": 20, "disagree": 0, "too_close_to_tell": 1}, "mean_difference": 0.386, "mean_absolute_difference_as_percent_of_the_mean_size": 0.8, "mean_absolute_difference_in_changes_between_members_as_percent_of_their_mean_size": 8.6}}}, {"quantity": "the barrier on the lowest free path found, in meV per formula unit", "methods_and_checks": ["DFT, from structures that the learned potential PET-MAD proposed. Each semilocal functional has its own relaxations, and any other method is a single point on those of r²SCAN+rVV10. A barrier is its top over the starting state, so it leaves out the larger climb from any lower structure on the way. On a free path the rows of atoms needn't reverse in step, so its barrier depends on the cell's size. The main method is r²SCAN+rVV10. The other methods have only the saddle that is highest in the main one. Barriers have no measured values. The nearest checks against measurements follow, for r²SCAN+rVV10. The steepest slope of a uniform reversal's energy against its polarisation, in stress-free cells, against alloy films' coercive fields: 4.0 times as large on 9 values (mark 50%). This missed our marks. In clamped AlScN it's 6 times. Films switch by nuclei and moving walls. That slope's relative changes, against those of coercive fields: the changes are 39% off; 12 of 14 go the right way. This met our marks."]}, {"quantity": "the polarisation that reverses by the layered hexagonal structure, in μC/cm²", "methods_and_checks": ["DFT, from structures that the learned potential PET-MAD proposed. Each semilocal functional has its own relaxations, and any other method is a single point on those of r²SCAN+rVV10. The nearest checks against measurements follow, for r²SCAN+rVV10. The polarisation, against the remanent one of AlScN, AlBN, AlYN, AlGdN, GaScN and ZnMgO films: 7% off on 15 values (mark 10%); the changes are 37% off; 6 of 6 go the right way. This met our marks."], "members": [{"member": "in quasi-random arrangement 1", "r²SCAN+rVV10": 143.3, "r²SCAN": 143.0, "PBEsol": 142.2, "LDA": 144.5}, {"member": "in quasi-random arrangement 2", "r²SCAN+rVV10": 144.0, "r²SCAN": 143.5, "PBEsol": 143.0, "LDA": 145.2}, {"member": "in quasi-random arrangement 3", "r²SCAN+rVV10": 143.0, "r²SCAN": 142.7, "PBEsol": 141.8, "LDA": 144.1}, {"member": "in quasi-random arrangement 4", "r²SCAN+rVV10": 141.1, "r²SCAN": 140.9, "PBEsol": 140.1, "LDA": 142.5}, {"member": "filling adjacent basal planes in turn", "r²SCAN+rVV10": 145.2, "r²SCAN": 144.9, "PBEsol": 144.2, "LDA": 146.5}, {"member": "confined to every second basal plane", "r²SCAN+rVV10": 144.6, "r²SCAN": 144.3, "PBEsol": 143.6, "LDA": 146.0}, {"member": "filling whole columns along c", "r²SCAN+rVV10": 141.1, "r²SCAN": 140.9, "PBEsol": 139.7, "LDA": 142.0}], "agreement": {"margin": 0.3, "all methods": {"on_each_member's_sign": {"agree": 7, "disagree": 0}, "on_each_pair's_order": {"agree": 19, "disagree": 0, "too_close_to_tell": 2}}, "r²SCAN against r²SCAN+rVV10": {"on_each_member's_sign": {"agree": 7, "disagree": 0}, "on_each_pair's_order": {"agree": 19, "disagree": 0, "too_close_to_tell": 2}, "mean_difference": -0.3, "mean_absolute_difference_as_percent_of_the_mean_size": 0.2, "mean_absolute_difference_in_changes_between_members_as_percent_of_their_mean_size": 5.4}, "PBEsol against r²SCAN+rVV10": {"on_each_member's_sign": {"agree": 7, "disagree": 0}, "on_each_pair's_order": {"agree": 19, "disagree": 0, "too_close_to_tell": 2}, "mean_difference": -1.1, "mean_absolute_difference_as_percent_of_the_mean_size": 0.8, "mean_absolute_difference_in_changes_between_members_as_percent_of_their_mean_size": 8.4}, "LDA against r²SCAN+rVV10": {"on_each_member's_sign": {"agree": 7, "disagree": 0}, "on_each_pair's_order": {"agree": 19, "disagree": 0, "too_close_to_tell": 2}, "mean_difference": 1.21, "mean_absolute_difference_as_percent_of_the_mean_size": 0.8, "mean_absolute_difference_in_changes_between_members_as_percent_of_their_mean_size": 10.8}}}]}